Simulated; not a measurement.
{"formula": "VO(SO4)", "space_group": "Pnma", "property": "surface energy and band edges", "of": {"face": "(1 0 1)", "termination": "O, with V at 0.83 Å beneath it as cut"}, "method": {"name": "r²SCAN+U (U = 1 eV on V) on a slab, with HSE06 for the band edges that are marked so", "program": "dft", "known_error": "Magnets with a gap are untested, and on ten faces of other crystals ionisation energies were on average 0.8 eV too low in r²SCAN and 0.4 eV off in HSE06, and up to 1.7 and 1.1 too low. No slab in those tests had a U."}, "notes": ["The slab was started in the crystal's magnetic order, and no other was tried at the face.", "The band edges are the crystal's own, and leave out the face's states in the gap.", "The moments are sizes, for each element's outermost atoms, however deep those lie. Each is within a sphere whose radius is about 0.4 of its atom's shortest bond, so a change in that bond at the face changes the value by that alone.", "The cut isn't flat, but goes round some atoms.", "The cut breaks 6.2 V–O (2.01 to 2.16 Å) bonds per nm², for the two new faces together.", "The slab is bare and stoichiometric. A learned potential (PET-OMat) chose its cut and starting positions, from which r²SCAN+U relaxed it, with its middle held. A reconstruction may have been missed.", "The remaining notes are on the crystal's structure and ground state.", "r²SCAN+U can choose the wrong magnetic order, or give one to a crystal that really has none.", "A U can give moments to a compound with one d electron that really has none, as it does the metal SrVO₃, and VO₂, whose ions really pair."], "caution": "Some of these results are doubtful; see the notes after them.", "values": {"surface_energy_J_per_m2": 0.43, "ionisation_energy_eV": 7.73, "electron_affinity_eV": 5.94, "ionisation_energy_hse06_eV": 8.99, "electron_affinity_hse06_eV": 5.61, "gap_at_face_eV": 1.22, "filled_surface_states_above_valence_top_eV": 0.57, "tensile_surface_stress_averaged_over_directions_N_per_m": 0.3, "outer_atoms_move_out_from_slab_middle_A": {"O": 0.71}, "moment_within_spheres_of_topmost_atoms_μB": {"V": 0.63}, "their_moment_within_spheres_in_the_crystal_μB": {"V": 0.74}}, "structure": {"cell": {"a": 7.249, "b": 6.299, "c": 7.215}, "sites": [["V", "4c", 0.1624, 0.25, 0.2328], ["S", "4c", 0.3751, 0.25, 0.6283], ["O", "4c", 0.0474, 0.25, 0.9814], ["O", "4c", 0.2113, 0.25, 0.5072], ["O", "4c", 0.3781, 0.25, 0.1785], ["O", "8d", 0.1271, 0.564, 0.2517]], "relaxed_in": "r²SCAN+U (U = 1 eV on V)", "starting_structure": "a measured one from the Crystallography Open Database", "slab": {"atoms": 112, "thickness_A": 20.5, "surface_cell": {"a": 6.3, "b": 10.23, "gamma": 90.0}}}, "ground_state": {"method": "r²SCAN+U", "program": "dft", "energy_above_hull_meV_per_atom": 0, "magnetic_order": "antiferromagnetic"}, "notes_on_the_results": {"notes": ["Relaxing moves O atoms by up to 2.2 Å, so the values are of a face that has rearranged, and may no longer end as it was cut.", "In HSE06 the crystal and the slab may have their open shells in different states, so its band edges are less sure.", "In the slab's middle, the orbitals that have a U started from the crystal's own filling. Near its faces they went on from a thinner slab's, which had started from that too. The free atoms were slightly shaken. Some or all of the outer V ions ended in another filling than the crystal's. The outer ions' other fillings weren't searched, and one may lie lower."]}, "run_times": {"this_property": ["The learned potential PET-OMat, first guess at the structure, which DFT may not use (28 atoms): 13 s on 4 vCPUs (AMD EPYC).", "The learned potential PET-OMat, screening and relaxations of candidate slabs, 4 runs: from 2.1 min (at most 96 atoms, 1 face) to 9.2 min (at most 96 atoms, 7 faces) on 16 vCPUs, summing to 22 min.", "r²SCAN+U relaxation in a fixed cell, 9 runs (spin-polarised): from 47 s (28 atoms, 48 k-points, 6 steps) to 5.1 min (140 atoms, 6 k-points, cell with vacuum, 8 steps) on 16 vCPUs (AMD EPYC), summing to 27 min.", "r²SCAN+U single point (28 atoms, 40 k-points, spin-polarised): 56 s on 4 vCPUs (AMD EPYC).", "r²SCAN+U single point, 11 runs (spin-polarised): from 16 s (28 atoms, 54 k-points) to 4.2 min (140 atoms, 9 k-points, cell with vacuum) on 16 vCPUs (AMD EPYC), summing to 13 min.", "r²SCAN+U single point with band energies, 3 runs (spin-polarised, cell with vacuum): from 3.5 min (84 atoms, 12 k-points, bands at 20 k-points) to 7.5 min (140 atoms, 9 k-points, bands at 17 k-points) on 16 vCPUs (AMD EPYC), summing to 16 min.", "r²SCAN+U single point with band energies (28 atoms, 36 k-points, bands at 1 k-point, spin-polarised): 43 s on 4 vCPUs (AMD EPYC).", "HSE06 single point with band energies (28 atoms, 36 k-points, bands at 2 k-points, spin-polarised): 1.7 min on 16 vCPUs (AMD EPYC).", "HSE06 single point, 2 runs (84 atoms, 4 k-points, spin-polarised, cell with vacuum): 82 to 94 min each on 32 vCPUs (AMD EPYC).", "HSE06 single point (56 atoms, 4 k-points, spin-polarised, cell with vacuum): 40 min on 16 vCPUs (AMD EPYC).", "Together these used 126 vCPU-hours.", "These runs were for 3 cuts of its faces together."]}}